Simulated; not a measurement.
{"formula": "Mn2B", "space_group": "I4/mcm", "property": "magnetic moments under pressure", "method": {"name": "r²SCAN, from cells of slightly less and more volume with the shape and atoms relaxed, at 0 K", "program": "dft", "known_error": "In our tests of r²SCAN on three strongly magnetic metals, the net moment's fall with pressure was within 12% of the measured one in two of them, but three times too small in YFe₂, and in 29 crystals whose d ln m/d ln V was 1 or more, another meta-GGA found no magnetic order in half, and typically differed by a factor of two in the rest."}, "notes": ["r²SCAN can give V, Cr or Mn moments that are too large, or that the real metal lacks, and may then make it far too soft. In one test, on ten metals in which a third or more of the atoms were of those elements and had at least 1 μB, three bulk moduli were 24 to 43% below the measured ones, and the rest within 18%.", "The remaining notes are on the crystal's structure and ground state.", "r²SCAN can give a metal moments that are too large, or that the real one lacks, and can choose the wrong order."], "caution": "The crystal's structure or ground state is in some doubt; see the notes after the results.", "structure": {"cell": {"a": 5.097, "c": 4.229}, "sites": [["Mn", "8h", 0.1625, 0.6625, 0], ["B", "4a", 0, 0, 0.25]], "relaxed_in": "r²SCAN", "starting_structure": "a measured one from the Crystallography Open Database"}, "values": {"log_moment_slope_with_log_volume": 1.71, "hydrostatic_bulk_modulus_GPa": 222}, "ground_state": {"method": "r²SCAN", "program": "dft", "energy_above_hull_meV_per_atom": 40, "magnetic_order": "ferrimagnetic"}, "notes_on_the_results": {"notes": ["With 2% less and more volume (steps of 0.02 in ln V), and the shape and atoms relaxed, in the same magnetic order, the pressure changes by +4.64 and −4.23 GPa, which is a bulk modulus of 222 GPa. Each 1% of volume changes a by 0.31% and c by 0.39%.", "The integral of the spin density's size, which is 1.20 μB per atom, changes by −3.49% when squeezed and by +3.37% when stretched, so d ln m/d ln V is 1.71. The net moment changes by +0.011 and −0.012 μB per formula unit.", "The remaining notes are on the crystal's structure and ground state.", "In its magnetic order, a distortion strains the crystal by up to 1.0% and shifts atoms by up to 0.01 Å, which is averaged out in the structure that is given."]}, "run_times": {"this_property": ["r²SCAN relaxation in a fixed cell, 6 runs (6 atoms, 12×12×12 k-mesh, spin-polarised): from 42 s (1 step) to 2.1 min (5 steps) on 16 vCPUs, summing to 8.2 min."]}}